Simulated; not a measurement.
{"formula": "La3CuSnS7", "space_group": "P6_3", "property": "surface energy and band edges", "of": {"face": "(1 0 -1 1)", "terminations": ["LaS2 (out of LaS3), with S at 0.27 Å beneath it as cut", "S (out of LaS3), with La at 0.31 Å beneath it as cut"]}, "method": {"name": "r²SCAN on a slab", "program": "dft"}, "notes": ["The cut shares one plane's atoms unevenly between the two sides, and a face that ends in a whole plane can have very different values.", "The cut breaks 15.2 La–S (2.97 to 3.42 Å) bonds per nm², for the two new faces together.", "The slab's two sides differ, so its energy and stress are their means, and any pair of numbers is in the order of the terminations.", "The slab is bare and stoichiometric. A learned potential (PET-OMat) chose its cut.", "The values leave out spin–orbit coupling.", "The remaining notes are on the crystal's structure and ground state.", "r²SCAN puts Cu's and Ag's filled d levels too high, so such a compound's gap is typically 0.6 to 1.1 eV too narrow, and can close."], "caution": "Some of these results are doubtful; see the notes after them.", "structure": {"cell": {"a": 10.334, "c": 6.137}, "sites": [["La", "6c", 0.1352, 0.3569, 0], ["Cu", "2a", 0, 0, 0.0492], ["Sn", "2b", "1/3", "2/3", 0.4246], ["S", "2b", "1/3", "2/3", 0.8091], ["S", "6c", 0.0917, 0.5743, 0.2602], ["S", "6c", 0.0962, 0.2489, 0.5345]], "relaxed_in": "r²SCAN", "starting_structure": "a calculated one from the Materials Project", "slab": {"atoms": 96, "thickness_A": 20.2, "surface_cell": {"a": 10.33, "b": 12.02, "gamma": 64.5}}}, "values": {"mean_surface_energy_J_per_m2": null, "ionisation_energy_eV": null, "electron_affinity_eV": null}, "ground_state": {"method": "r²SCAN", "program": "dft", "energy_above_hull_meV_per_atom": 0, "magnetic_order": "none"}, "notes_on_the_results": {"notes": ["As cut, the slab has an electric field inside, from a polar cut or from charge that passes between its sides, and it wasn't relaxed. Another termination of this face needn't have one. Such a field tilts a slab's levels, and makes its energy depend on its thickness. So its figures are unreliable, and none is given as a value."], "on_the_method": {"known_error": "None applies, since it gives no value."}}, "run_times": {"this_property": ["The learned potential PET-OMat, first guess at the structure, which DFT may not use (24 atoms): 8 s on 4 vCPUs (AMD EPYC).", "The learned potential PET-OMat, screening and relaxations of candidate slabs, 4 runs (at most 128 atoms): from 59 s (1 face) to 8.1 min (14 faces) on 16 vCPUs (AMD EPYC), summing to 14 min.", "r²SCAN relaxation in a fixed cell, 8 runs (cell with vacuum): from 27 s (48 atoms, 3 k-points, 5 steps) to 10 min (144 atoms, 6 k-points, 8 steps) on 16 vCPUs (AMD EPYC), summing to 19 min.", "r²SCAN single point, 22 runs: from 16 s (48 atoms, 4 k-points, cell with vacuum) to 8.4 min (96 atoms, 30 k-points, cell with vacuum) on 16 vCPUs (AMD EPYC), summing to 40 min.", "r²SCAN single point, 6 runs: from 16 s (24 atoms, 16 k-points) to 44 s (24 atoms, 40 k-points) on 4 vCPUs (AMD EPYC), summing to 3.2 min.", "r²SCAN single point (144 atoms, 24 k-points, cell with vacuum): 9.4 min on 32 vCPUs (AMD EPYC).", "r²SCAN single point with band energies, 4 runs (bands at 14 k-points, cell with vacuum): from 2.0 min (72 atoms, 8 k-points) to 9.7 min (144 atoms, 6 k-points) on 16 vCPUs (AMD EPYC), summing to 17 min.", "r²SCAN single point with band energies, 2 runs (24 atoms, bands at 1 k-point): 14 s (16 k-points) and 23 s (36 k-points) on 4 vCPUs (AMD EPYC).", "HSE06 single point with band energies (24 atoms, 36 k-points, bands at 3 k-points): 51 s on 32 vCPUs (AMD EPYC).", "HSE06 single point, 4 runs (cell with vacuum): from 61 s (48 atoms, 2 k-points) to 3.8 min (96 atoms, 2 k-points) on 16 vCPUs (AMD EPYC), summing to 7.5 min.", "Together these used 32 vCPU-hours.", "These runs were for 7 cuts of its faces together."]}}